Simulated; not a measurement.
{"formula": "ScNi4Al3", "space_group": "R-3m", "property": "relaxed structure and formation energy", "method": {"name": "r²SCAN", "program": "dft", "known_error": "On alloys and other crystals with few anions or none in our tests, it missed measured formation enthalpies by 0.05 eV per atom and volumes by 1.5% on average. Its competing phases and elements may have used any of our builds. Put on one zero, their energies agreed within 0.13 meV per atom in nine of ten, but about one magnetic run in fifty ended in another state."}, "notes": ["A learned potential took the relaxation's first steps, and DFT finished it. No distortion of lower symmetry was looked for, except any that an order of spins or orbitals brings, so the crystal may be unstable against one.", "The hull is built from a list of measured and predicted phases of these elements, in the same method. Most of those were relaxed by a learned potential and then loosely by DFT, which in a few left the potential's cell as it was.", "In our tests the cohesive energies of 22 transition metals missed by 0.4 eV per atom on average, and a compound carries its elements' errors in proportion.", "The states at the Fermi level are averaged over about 0.1 eV.", "A label such as Ni1 counts that element's sites, in the structure's order.", "The formation energy is relative to hcp Sc (ferromagnetic in r²SCAN, unlike the real metal; the moments lower that metal by about 40 meV per Sc atom), ferromagnetic fcc Ni and fcc Al.", "Our list of phases has no other structure of this formula, so none was compared."], "structure": {"cell": {"a": 4.137, "c": 20.515}, "sites": [["Sc", "3a", 0, 0, 0], ["Ni", "6c", 0, 0, 0.1275], ["Ni", "6c", 0, 0, 0.3804], ["Al", "3b", 0, 0, 0.5], ["Al", "6c", 0, 0, 0.2476]], "relaxed_in": "r²SCAN", "before_relaxation": {"source": "a calculated one from the Alexandria database", "space_group": "R-3m", "cell": {"a": 4.18, "c": 20.657}, "sites": [["Sc", "3a", 0, 0, 0], ["Ni", "6c", 0, 0, 0.128], ["Ni", "6c", 0, 0, 0.3805], ["Al", "3b", 0, 0, 0.5], ["Al", "6c", 0, 0, 0.2486]]}}, "values": {"formation_energy_eV_per_atom": -0.621, "energy_above_hull_meV_per_atom": 27, "cohesive_energy_eV_per_atom": 4.8, "band_gap_eV": 0.0, "states_at_fermi_level_per_eV_per_atom": 0.43, "unenhanced_sommerfeld_coefficient_mJ_per_K2_per_mol_of_atoms": 1.01, "density_g_per_cm3": 5.91, "volume_Å3_per_atom": 12.67, "magnetic_order": "none", "dimensions_of_bonding": 3, "is_polar": false, "nearest_neighbours_Å": {"Ni–Al": 2.45, "Sc–Ni": 2.58}, "neighbours": {"Sc": "8 Ni (6 at 2.58 and 2 at 2.62 Å) and 6 Al at 2.97 Å", "Ni1": "7 Al (1 at 2.46, 3 at 2.52 and 3 at 2.54 Å), 1 Sc at 2.62 Å and 6 Ni (3 at 2.88 and 3 at 2.90 Å)", "Ni2": "5 Al (1 at 2.45, 3 at 2.52 and 1 at 2.72 Å), 3 Sc at 2.58 Å and 3 Ni at 2.90 Å", "Al1": "8 Ni (2 at 2.45 and 6 at 2.52 Å) and 6 Al at 2.91 Å", "Al2": "8 Ni at 2.46 to 2.72 Å, 3 Al at 2.91 Å and 3 Sc at 2.97 Å"}, "lowest_mixture_of_other_formulas": [{"formula": "NiAl", "space_group": "Pm-3m", "share_of_atoms": 0.5, "formation_energy_eV_per_atom": -0.676, "structure_is_from": "the Materials Project"}, {"formula": "ScNi2Al", "space_group": "Fm-3m", "share_of_atoms": 0.5, "formation_energy_eV_per_atom": -0.622, "structure_is_from": "the Materials Project"}], "energy_above_that_mixture_meV_per_atom": 27}, "notes_on_the_results": {"notes": ["The relaxed crystal is itself among the listed phases, one from Alexandria.", "No lower state came from starting with parallel or opposed spins."]}, "run_times": {"relaxation_and_ground_state": ["The learned potential PET-OMat, first guess at the structure, which DFT may not use (8 atoms): 7 s on 4 vCPUs (Intel Xeon).", "r²SCAN single point, 11 runs: from 7 s (8 atoms, 108 k-points, spin-polarised) to 23 s (16 atoms, 196 k-points, spin-polarised, light settings) on 4 vCPUs (AMD EPYC), summing to 2.3 min.", "r²SCAN relaxation (8 atoms, 392 k-points, 5 steps): 14 s on 4 vCPUs (AMD EPYC).", "r²SCAN relaxation (8 atoms, 864 k-points, 5 steps): 9 s on 16 vCPUs (AMD EPYC).", "r²SCAN single point with band energies (8 atoms, 500 k-points, bands at 213 k-points): 13 s on 4 vCPUs (AMD EPYC).", "Together these used 14 vCPU-minutes."]}}